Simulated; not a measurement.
{"title": "A matched pair for the selective deposition of Ru: Ru(EtCp)₂, with no inhibitor, on Cu(110) and on SiOCH", "precursor": "Ru(EtCp)₂ [bis(ethylcyclopentadienyl)ruthenium]", "co-reactant": "H₂ [hydrogen]", "series": ["Selective deposition: Ru(EtCp)₂ [bis(ethylcyclopentadienyl)ruthenium], with no inhibitor, on two surfaces. The first is each member in turn, and the second is methylated amorphous SiO₂ (a model of SiOCH), with 2.8 Si–CH₃ and 1.4 OH per nm²"], "method": "Plane-wave PAW DFT, on periodic slabs. Learned potentials quenched any glass and proposed the poses and paths, and r²SCAN+rVV10 refined the lowest, so it gives the structures, bond lengths and charges. The other functionals' energies are single points on those structures, with hybrids only where the slab has a gap. A lower pose or path may exist, and only a few sorts of first reaction were searched.", "known_errors": "Such calculations failed our test of whether they predict a measured selectivity. A kinetic rule, which we fixed beforehand, turned their energies into a call of growth on one surface, on the other, or with no selectivity. It was right for 22 of 50 published cases (44%), where always saying “no selectivity” is right for 25. Of the 25 selective cases it got 6 and had 3 backwards, and it called 9 of the other 25 selective. Where all the functionals agreed it was right for 19 of 38. On 24 further cases it got 11, as does that same guess. This tests the slabs, the energies and that rule together, and says nothing of any one energy's accuracy. The simpler comparisons of rates that are given here weren't tested themselves, and neither they nor the methods' agreement should be read as a forecast of whether or where a film grows. Each surface is one small, ideal patch, which is taken to stay as it is. A rate is that of the most reactive site that was found, however scarce, so a face with few such sites can seem as reactive as one with many. Steps, grain boundaries, dirt, later reactions, the precursor's decomposition in the gas and the growth of nuclei are left out, so a ratio of first steps' rates isn't a film's selectivity. This method's transition states missed our check against measurements: r²SCAN+rVV10 put 18 of 19, mostly of small molecules on silicon and metals, lower against the gas than experiments do, and was off by 0.38 eV on average (76% of their mean size, or 3.7 decades in a rate at 250 °C), and rev-vdW-DF2 by 0.30 eV (59%). A second check judged r²SCAN+rVV10's mean errors by pass marks that we fixed beforehand. Its measurements are mostly of small molecules, and its desorptions mostly of weakly bound ones, near 200 K. The 55 free-energy barriers to desorption from metals were 22% off, mostly too high, which passes, but is no better than guessing one value for all (rev-vdW-DF2 was 30% off, mostly too low, and misses). Without Au and Ag r²SCAN+rVV10's error is 32%, which would miss. The 31 on bare oxides and graphite were 18% off, which passes (rev-vdW-DF2 was 29% off, and misses). The 20 prefactors of desorption were 1.5 decades off, mostly too high, which only just passes, but is no better than guessing one value for all. The 16 free-energy barriers to a first reaction on metals were 26% off, mostly too low, which misses (rev-vdW-DF2 was 26% off, mostly too low, and misses). The 14 free-energy barriers to a layer's decomposition on metals were 51% off, mostly too high, which misses, and is no better than guessing one value for all (rev-vdW-DF2 was 50% off, and misses). The worst was four times too high, in a perfect layer that left its fragments no free site, and 3 more layers gave no value. The 10 chances that a precursor reacts at a collision were 4.2 decades off, too high in 8, which misses, and is no better than guessing one value for all (rev-vdW-DF2 was 4.0 decades off, too high in 8, and misses). About half of those references are our estimates from the dose that saturates a face, whereas the calculation is for its best site. The 12 chances that H₂ or CH₄ reacts at a collision with a metal were 1.6 decades off, too high in 12, which passes (rev-vdW-DF2 was 1.0 decades off, too high in 10, and passes). The 43 full layers' densities were 27% off, which misses. On metals the outcome was right for 42 of 43 molecules that react on heating, and 18 of 27 that leave whole, which misses. Another 5 of its slowest cases hadn't ended. No rate was checked for a precursor of Mo, Ru or Hf, on a native oxide, or for any precursor on a layer. The SiOCH slab may not be in its lowest form. ", "definitions": "Energies are electronic ones, in eV, with no zero-point term. A binding energy, a top and a reaction energy count from the surface and the molecule apart, and are negative where they lie lower. A reaction's top is its highest saddle, or what stands in for one, and its products may lie higher still. Its barrier is that top above the whole molecule's bound state, as it's given. No barrier was searched between that state and the gas or a path's start, so the desorption barrier is taken as the binding's size. A reaction's values are those of the site where its path was followed, and its product may lie lower at another. A table of the fastest reaction's rates takes each method's own fastest at each temperature. A star marks what is bound to the surface, and ·H a molecule or ligand that has taken up a hydrogen.", "rates": {"about": "Rates are by transition-state theory, from each named method's energies on r²SCAN+rVV10's structures, with a value for each temperature. The spread is the range of the methods' logarithms. rev-vdW-DF2 and optB88-vdW are close kin, so their agreement shows little. Gases are ideal, with their translation, rigid rotation, symmetry number and spin. Calculated vibrations are r²SCAN+rVV10's harmonic ones, of the whole molecule and of the surface's light atoms that it engages. A small imaginary one counts as real, and any under 50 cm⁻¹ is raised to that. Every site is taken to cover 0.2 nm², to match the calculated one, to ignore its neighbours and to trap each molecule that strikes it while it's empty. Desorption follows from that by detailed balance. “At once” marks a constant over kT/h, about 10¹³ s⁻¹, where this theory fails and no spread is given. A reaction's rate is how fast an unreacted site is converted for good, if that were its only reaction. A product can fall back until its by-product leaves, or until a further step uses it up, which is assumed to take a second. Only the time that a site spends unreacted is counted, so a rate can exceed that step's. An H atom that splits off an arriving molecule on a metal is assumed not to return. The rate includes the wait for a molecule, so it can't exceed the collisions, and methods that all reach that limit may still differ on the barrier. Tunnelling, other conformers and a weakly bound molecule's free gliding are left out, so the spread isn't the whole error. These are single steps on an ideal face, and not rates of growth.", "celsius": [150, 250, 350], "pressures_Pa": {"precursor": 10, "co-reactant": 100}}, "surfaces": {"Cu(110)": {"is": "bare Cu(110)", "work_function_eV": {"r²SCAN+rVV10": 4.54}}, "SiOCH": {"is": "methylated amorphous SiO₂ (a model of SiOCH), with 2.8 Si–CH₃ and 1.4 OH per nm²", "note": "This is one patch of 1.5 nm² of one glass, whose sites differ from each other and from other patches'. It has strained small rings, and hollows about 5 Å deep. Its methyls are all on top, where a real low-k film also has them inside, and often pores.", "slab's_band_edges_from_the_vacuum_eV": {"r²SCAN+rVV10": {"highest_filled": -7.73, "lowest_empty": -1.43}, "HSE06-D3(BJ)": {"highest_filled": -8.57, "lowest_empty": -1.24}}}}, "precursor_on_the_clean_surfaces": {"Cu(110)": {"cell": "1.08 nm², 72 atoms before the gas, 4×4 k-points and 510 eV", "doubts": ["Some of these results are doubtful; see the notes after them."], "whole_molecule": {"held_by": "2 bonds between its C and the face's Cu", "shortest_distances_Å": {"its C to the face's Cu": 2.32}, "bader_charge_of_the_bound_molecule_e": -0.02, "binding_energy_eV": {"r²SCAN+rVV10": -1.32, "rev-vdW-DF2": -0.94, "optB88-vdW": -1.08, "spread": "0.38 eV (29%)"}, "vibrations": "calculated", "desorption": {"log10_prefactor_per_second_at_250_C": 17.1, "log10_rate_constant_per_second": {"r²SCAN+rVV10": [2.1, 5.0, 6.9], "rev-vdW-DF2": [6.6, 8.6, 9.9], "optB88-vdW": [4.9, 7.3, 8.8], "spread": [4.5, 3.6, 3.0]}}}, "fastest_reaction_by_r²SCAN+rVV10_at_250_C": {"equation": "Ru(EtCp)₂ → C₁₄H₁₇Ru* + H*, by C–H scission", "doubts": ["Some of these results are doubtful; see the notes after them."], "sort": "scission of one of its C–H bonds", "lengths_at_its_top_Å": {"C–H, parting": 1.54}, "bader_charge_of_the_gas's_atoms_at_its_end_e": -0.65, "barrier_eV": {"r²SCAN+rVV10": 0.88, "rev-vdW-DF2": 0.99, "optB88-vdW": 1.0, "spread": "0.12 eV (14%)"}, "top_eV": {"r²SCAN+rVV10": -0.43, "rev-vdW-DF2": 0.05, "optB88-vdW": -0.08, "spread": "0.48 eV (112%)"}, "reaction_energy_eV": {"r²SCAN+rVV10": -1.54, "rev-vdW-DF2": -0.87, "optB88-vdW": -1.0, "spread": "0.67 eV (44%)"}, "vibrations": "calculated", "log10_prefactor_per_second_at_250_C": 12.5, "notes_on_the_results": {"doubts": ["By r²SCAN+rVV10 at 250 °C its H could return within a second, so its rate holds only if that H is carried off."]}}, "log10_rate_of_the_fastest_reaction_per_site_per_second": {"r²SCAN+rVV10": [3.6, 4.0, 3.6], "rev-vdW-DF2": [0.1, -0.1, -0.2], "optB88-vdW": [1.6, 1.2, 0.9], "spread": [3.5, 4.1, 3.8]}, "other_reactions": [{"equation": "Ru(EtCp)₂ → Ru(EtCp)* + EtCp*", "doubts": ["Some of these results are doubtful; see the notes after them."], "r²SCAN+rVV10": {"top_eV": -0.29, "reaction_energy_eV": -2.53}, "notes_on_the_results": {"doubts": ["One of its bonds parts where no saddle was located, so its saddle is that of another stage.", "Its reaction energy is that of a lower form of the product, to which no way was calculated."]}}], "notes_on_the_results": {"doubts": ["The bound molecule comes within 2.6 Å of its periodic image, so its energy includes that contact."]}}, "SiOCH": {"cell": "1.45 nm², 109 atoms before the gas, 1×1 k-points and 540 eV", "whole_molecule": {"held_by": "no bond or hydrogen bond, going by distances", "shortest_distances_Å": {"its C to the face's H": 2.1}, "bader_charge_of_the_bound_molecule_e": 0.03, "binding_energy_eV": {"r²SCAN+rVV10": -0.84, "rev-vdW-DF2": -0.77, "optB88-vdW": -1.1, "HSE06-D3(BJ)": -0.97, "ωB97M-V": -0.9, "spread": "0.33 eV (39%)"}, "vibrations": "calculated", "desorption": {"log10_prefactor_per_second_at_250_C": 17.3, "log10_rate_constant_per_second": {"r²SCAN+rVV10": [8.6, 10.3, 11.4], "rev-vdW-DF2": [9.3, 10.9, 11.9], "optB88-vdW": [5.5, 7.8, 9.3], "HSE06-D3(BJ)": [7.0, 9.0, 10.3], "ωB97M-V": [7.8, 9.6, 10.8], "spread": [3.8, 3.1, 2.6]}}}, "fastest_reaction_by_r²SCAN+rVV10_at_250_C": {"equation": "O–H* + Ru(EtCp)₂ → O–Ru(EtCp)* + EtCpH", "doubts": ["Some of these results are doubtful; see the notes after them."], "sort": "exchange of its EtCp with the face's O–H", "lengths_at_its_top_Å": {"O–H, parting": 1.24, "H–C, forming": 1.35, "Ru–O, forming": 2.17}, "barrier_eV": {"r²SCAN+rVV10": 2.02, "rev-vdW-DF2": 1.98, "optB88-vdW": 1.91, "HSE06-D3(BJ)": 2.21, "ωB97M-V": 2.35, "spread": "0.44 eV (22%)"}, "top_eV": {"r²SCAN+rVV10": 1.18, "rev-vdW-DF2": 1.2, "optB88-vdW": 0.81, "HSE06-D3(BJ)": 1.24, "ωB97M-V": 1.44, "spread": "0.63 eV (53%)"}, "reaction_energy_with_the_by_product_in_the_gas_eV": {"r²SCAN+rVV10": 1.98, "rev-vdW-DF2": 1.89, "optB88-vdW": 1.57, "HSE06-D3(BJ)": 1.96, "ωB97M-V": 2.02, "spread": "0.45 eV (23%)"}, "desorption_barrier_of_the_by_product_eV": {"r²SCAN+rVV10": 1.73, "rev-vdW-DF2": 1.62, "optB88-vdW": 1.71, "HSE06-D3(BJ)": 1.57, "ωB97M-V": 1.57, "spread": "0.16 eV (9%)"}, "vibrations": "calculated", "log10_prefactor_per_second_at_250_C": 12.2, "notes_on_the_results": {"doubts": ["A stretch of its way has no located saddle, and a higher one may lie there."]}}, "log10_rate_of_the_fastest_reaction_per_site_per_second": {"r²SCAN+rVV10": [-18.6, -14.5, -11.5], "rev-vdW-DF2": [-17.8, -13.6, -10.9], "optB88-vdW": [-13.9, -10.6, -8.3], "HSE06-D3(BJ)": [-18.7, -14.3, -11.4], "ωB97M-V": [-19.5, -15.1, -12.5], "spread": [5.6, 4.5, 4.2]}}}, "co_reactant_on_the_clean_surface": {"Cu(110)": {"cell": "1.08 nm², 72 atoms before the gas, 4×4 k-points and 510 eV", "whole_molecule": {"held_by": "no bond or hydrogen bond, going by distances", "shortest_distances_Å": {"its H to the face's Cu": 1.76}, "its_most_stretched_bond": "H–H, by 7%", "bader_charge_of_the_bound_molecule_e": -0.01, "binding_energy_eV": {"r²SCAN+rVV10": -0.17, "rev-vdW-DF2": -0.02, "optB88-vdW": 0.02, "spread": "0.19 eV (112%)"}, "vibrations": "calculated", "desorption": {"log10_rate_constant_per_second": {"r²SCAN+rVV10": ["at once", "at once", "at once"], "rev-vdW-DF2": ["at once", "at once", "at once"], "optB88-vdW": ["at once", "at once", "at once"]}}}, "fastest_reaction_by_r²SCAN+rVV10_at_250_C": {"equation": "H₂ → H* + H*", "doubts": ["Some of these results are doubtful; see the notes after them."], "sort": "scission of its H–H bond", "lengths_at_its_top_Å": {"H–H, parting": 1.34}, "bader_charge_of_the_gas's_atoms_at_its_end_e": -0.58, "barrier_eV": {"r²SCAN+rVV10": 0.45, "rev-vdW-DF2": 0.52, "optB88-vdW": 0.57, "spread": "0.12 eV (27%)"}, "top_eV": {"r²SCAN+rVV10": 0.28, "rev-vdW-DF2": 0.49, "optB88-vdW": 0.59, "spread": "0.31 eV (111%)"}, "reaction_energy_eV": {"r²SCAN+rVV10": -0.62, "rev-vdW-DF2": -0.31, "optB88-vdW": -0.25, "spread": "0.37 eV (60%)"}, "vibrations": "calculated", "log10_prefactor_per_second_at_250_C": 12.6, "notes_on_the_results": {"doubts": ["By r²SCAN+rVV10 at 250 °C its H could return within a second, so its rate holds only if that H is carried off."]}}, "log10_rate_of_the_fastest_reaction_per_site_per_second": {"r²SCAN+rVV10": [1.2, 1.8, 2.2], "rev-vdW-DF2": [-1.3, -0.3, 0.5], "optB88-vdW": [-2.4, -1.2, -0.3], "spread": [3.6, 3.0, 2.5]}}}, "co_reactant_on_what_the_precursor_leaves_at_250_C": {"SiOCH": {"the_fragment": "It's the product of O–H* + Ru(EtCp)₂ → O–Ru(EtCp)* + EtCpH. The fragment is taken as given. By r²SCAN+rVV10 at 250 °C and 10 Pa it forms at 10^-14.5 s⁻¹ for each site. That first reaction has doubts of its own. An atom that is called the face's may be the fragment's.", "cell": "1.45 nm², 125 atoms before the gas, 1×1 k-points and 540 eV", "whole_molecule": {"held_by": "2 bonds between its H and the face's Ru", "shortest_distances_Å": {"its H to the face's Ru": 1.72}, "its_most_stretched_bond": "H–H, by 15%", "bader_charge_of_the_bound_molecule_e": -0.03, "binding_energy_eV": {"r²SCAN+rVV10": -0.53, "rev-vdW-DF2": -0.43, "optB88-vdW": -0.41, "HSE06-D3(BJ)": -0.53, "ωB97M-V": -0.49, "spread": "0.12 eV (23%)"}, "vibrations": "calculated", "desorption": {"log10_prefactor_per_second_at_250_C": 15.3, "log10_rate_constant_per_second": {"r²SCAN+rVV10": [10.1, 11.1, 11.8], "rev-vdW-DF2": [11.3, 12.1, 12.6], "optB88-vdW": [11.5, 12.2, 12.7], "HSE06-D3(BJ)": [10.1, 11.1, 11.8], "ωB97M-V": [10.6, 11.5, 12.1], "spread": [1.4, 1.1, 0.9]}}}, "fastest_reaction_by_r²SCAN+rVV10_at_250_C": {"equation": "Ru(EtCp)* + H₂ → RuH* + EtCpH", "doubts": ["Some of these results are doubtful; see the notes after them."], "sort": "transfer of its hydrogen to the fragment's EtCp", "lengths_at_its_top_Å": {"H–H, parting": 2.02, "H–C, forming": 1.5, "Ru–H, forming": 1.54}, "reaction_energy_with_the_by_product_in_the_gas_eV": {"r²SCAN+rVV10": 3.14, "rev-vdW-DF2": 3.48, "optB88-vdW": 3.49, "HSE06-D3(BJ)": 3.05, "ωB97M-V": 3.08, "spread": "0.44 eV (14%)"}, "the_same_with_the_product_settled_to_a_lower_form_which_the_rates_do_not_use_eV": {"r²SCAN+rVV10": 3.03, "rev-vdW-DF2": 3.35, "optB88-vdW": 3.36, "HSE06-D3(BJ)": 2.93, "ωB97M-V": 2.91, "spread": "0.45 eV (15%)"}, "desorption_barrier_of_the_by_product_eV": {"r²SCAN+rVV10": 3.23, "rev-vdW-DF2": 3.51, "optB88-vdW": 3.51, "HSE06-D3(BJ)": 3.06, "ωB97M-V": 2.91, "spread": "0.60 eV (19%)"}, "vibrations": "calculated", "log10_prefactor_per_second_at_250_C": 13.3, "notes_on_the_results": {"doubts": ["By r²SCAN+rVV10 at 250 °C its product mostly falls back, so its rate rests on the assumed further step, and would be higher if that is quicker.", "Another proposed path, which might be lower, came to nothing in DFT.", "The total spin changes on its way, and that crossing wasn't calculated."]}}, "other_reactions": [{"equation": "Ru(EtCp)* + H₂ → RuH(EtCp)* + H*, with that H on an atom that held the fragment", "doubts": ["Some of these results are doubtful; see the notes after them."], "r²SCAN+rVV10": {"reaction_energy_eV": 0.22}, "notes_on_the_results": {"doubts": ["At 250 °C its product mostly falls back.", "Its reaction energy is that of a lower form of the product, to which no way was calculated."]}}]}}, "comparison": {"about": "These are calculated steps on ideal slabs, and no forecast of whether or where a film grows, even where the methods agree. A rule that we built on such steps called 22 of 50 published cases of selective deposition rightly (44%), where always saying “no selectivity” gets 25. What follows comes from the same states as the rates above. The precursor's uptake is how often an empty site gains it for at least a second. Where the bound molecule stays that long, every collision is assumed to count, less any that a calculated saddle before that state turns back. Otherwise it's the collisions times the chance of its likeliest reaction that leaves its central atom there. It has a range where a product can fall back or carry that atom off, or where the whole molecule, if it ignored its neighbours, would fill most sites but leaves within a second, as the further step that uses that state up takes a second or no time. Where r²SCAN+rVV10 has a by-product leave within that second, its calculated exit is the further step, and gives no range.", "log10_of_the_precursor's_uptake_on_Cu(110)_over_that_on_SiOCH": {"r²SCAN+rVV10": ["18.8 to 22.8", 18.5, 15.1], "rev-vdW-DF2": ["15.0 to 17.9", 13.6, 10.8], "optB88-vdW": ["11.9 to 15.6", 11.8, 9.2], "spread": [7.2, 6.7, 5.9]}, "at_250_C": "By r²SCAN+rVV10, on Cu(110) the precursor is taken up by reacting (Ru(EtCp)₂ → C₁₄H₁₇Ru* + H*, by C–H scission), at about 10^4 s⁻¹. On Cu(110) that holds only if the H that it loses doesn't return. On SiOCH the precursor is taken up by reacting (O–H* + Ru(EtCp)₂ → O–Ru(EtCp)* + EtCpH), at under 10^-10 s⁻¹. On SiOCH part of that reaction's way has no calculated top, so the rate may be too high. Its calculated uptake is at least tenfold faster on Cu(110) by all 3 methods."}, "run_times": {"about": "Measured hours of all the calculations that this pair draws on, most of which other records share. A card is a GPU.", "programs": ["dft", "dft", "PET-MAD-S 1.6.0", "dft-python", "simple-dftd3 1.7"], "r²SCAN+rVV10": {"core_hours": 1829.55, "card_hours": 0.04}, "rev-vdW-DF2": {"core_hours": 77.11}, "optB88-vdW": {"core_hours": 58.34}, "HSE06-D3(BJ)": {"core_hours": 10.07, "card_hours": 0.12}, "ωB97M-V": {"core_hours": 32.08, "card_hours": 0.28}, "searches, and other runs": {"core_hours": 225.76, "card_hours": 0.1}}}